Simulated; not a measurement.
{"formula": "La4Ni13C4", "space_group": "Cmmm", "property": "electric field gradients and quadrupole couplings", "method": {"name": "r²SCAN", "program": "our DFT code", "known_error": "In our tests on 74 crystals, 83 quadrupole couplings of various elements lay typically 10% from the measured ones, and within 25% four times in five, though small ones can be far off."}, "notes": ["The gradients are for atoms at rest. Vzz is the tensor's principal value of largest size. A coupling is the size of eQVzz/h, for the isotope's tabulated quadrupole moment Q (Stone, IAEA, INDC(NDS)-0833, 2021). A site's number counts its element's sites in the structure's order."], "caution": "Some of these results are doubtful; see the notes after them.", "values": {"sites": {"La1": {"Vzz_1e21_V_per_m2": -4.43, "asymmetry": 0.44, "Vzz_axis": "along c", "isotope": "139La", "quadrupole_coupling_size_MHz": 22.1, "highest_NQR_line_MHz": 4.64}, "La2": {"Vzz_1e21_V_per_m2": 5.46, "asymmetry": 0.91, "Vzz_axis": "along b", "isotope": "139La", "quadrupole_coupling_size_MHz": 27.2, "highest_NQR_line_MHz": 5.32}, "Ni1": {"Vzz_1e21_V_per_m2": -2.85, "asymmetry": 0.22, "isotope": "61Ni", "quadrupole_coupling_size_MHz": 11.2, "highest_NQR_line_MHz": 5.63}, "Ni2": {"Vzz_1e21_V_per_m2": 2.42, "asymmetry": 0.55, "isotope": "61Ni", "quadrupole_coupling_size_MHz": 9.49, "highest_NQR_line_MHz": 4.98}, "Ni3": {"Vzz_1e21_V_per_m2": -6.24, "asymmetry": 0.43, "isotope": "61Ni", "quadrupole_coupling_size_MHz": 24.5, "highest_NQR_line_MHz": 12.6}, "Ni4": {"Vzz_1e21_V_per_m2": -4.19, "asymmetry": 0.42, "isotope": "61Ni", "quadrupole_coupling_size_MHz": 16.4, "highest_NQR_line_MHz": 8.43}, "Ni5": {"Vzz_1e21_V_per_m2": -1.39, "asymmetry": 0.58, "isotope": "61Ni", "quadrupole_coupling_size_MHz": 5.44, "highest_NQR_line_MHz": 2.87}, "C1": {"Vzz_1e21_V_per_m2": 0.44, "asymmetry": 0.36}, "C2": {"Vzz_1e21_V_per_m2": -2.22, "asymmetry": 0.71}}}, "structure": {"cell": {"a": 11.93, "b": 12.044, "c": 3.967}, "sites": [["La", "4g", 0.1578, 0, 0], ["La", "4i", 0, 0.3099, 0], ["Ni", "2c", 0.5, 0, 0.5], ["Ni", "4e", 0.25, 0.25, 0], ["Ni", "4g", 0.3804, 0, 0], ["Ni", "8q", 0.1092, 0.1756, 0.5], ["Ni", "8q", 0.18, 0.3902, 0.5], ["C", "4f", 0.25, 0.25, 0.5], ["C", "4j", 0, 0.0563, 0.5]], "relaxed_in": "r²SCAN", "starting_structure": "a calculated one from the Alexandria database"}, "ground_state": {"method": "r²SCAN", "program": "our DFT code", "energy_above_hull_meV_per_atom": 32, "magnetic_order": "none"}, "notes_on_the_results": {"notes": ["The gradient at Ni1, Ni2, Ni3, Ni4 and Ni5 is less sure than the known error says. In our repeats of gradients over 0.3 × 10²¹ V/m² that passed our other checks, our DFT code's and VASP's sizes differed by over a quarter at 17 of 48 sites of Ni and 12 of 44 of Ir, against 4% of all others.", "At Ni1, Ni2, Ni3, Ni4, Ni5, C1 and C2, a coarser mesh of k-points may change the gradient by up to a quarter, or by 0.04 × 10²¹ V/m² where it is small.", "Where the asymmetry is near 1, Vzz's sign and axis say little."]}, "run_times": {"this_property": ["Our DFT code, r²SCAN single point with electric field gradients, 2 runs (21 atoms): 42 s (324 k-points) and 53 s (640 k-points) on 16 vCPUs (Intel Xeon)."]}}